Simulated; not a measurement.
{"formula": "KCoF3", "space_group": "Pm-3m", "property": "the elastic constants, and the bulk, shear and Young's moduli", "method": {"name": "small strains, starting from the crystal as relaxed in PBE+D3", "program": "our DFT code", "run_in": "PBE+D3", "as_run": ["Our DFT code strained the relaxed crystal, in PBE+D3."], "in_general": "The cell is strained slightly along each independent direction, its atoms are relaxed, and the elastic constants are read from the stresses, in the ground state's own method and magnetic order. The moduli are Hill's means for a dense polycrystal at 0 K. They say how a perfect crystal gives at first, and nothing of when it yields or breaks. Our DFT code, VASP or ABINIT gives the forces and stresses, and our own scripts fit the constants to them. Outside our DFT code they also relax the atoms, and they correct VASP's stress for its cutoff."}, "notes": ["Our DFT code strained the relaxed crystal, in PBE+D3."], "structure": {"cell": {"a": 4.085}, "sites": [["K", "1a", 0, 0, 0], ["Co", "1b", 0.5, 0.5, 0.5], ["F", "3c", 0, 0.5, 0.5]], "relaxed_in": "PBE+D3", "starting_structure": "a measured one from the Crystallography Open Database"}, "values": {"bulk_modulus_in_GPa": null, "shear_modulus_in_GPa": null, "Young's_modulus_in_GPa": null}, "notes_on_the_results": {"notes": ["Stiffness: no result. This state's structure is not its own minimum, so it has no elastic constants."]}}